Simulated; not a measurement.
{"formula": "Sr2Au4Ga3Ge", "space_group": "P-4m2", "property": "electric field gradients and quadrupole couplings", "method": {"name": "r²SCAN", "program": "dft", "known_error": "These runs use's own PAW data, which differ from the ground state's."}, "notes": ["The gradients are for atoms at rest. Vzz is the tensor's principal value of largest size. A coupling is the size of eQVzz/h, for the isotope's tabulated quadrupole moment Q (Stone, IAEA, INDC(NDS)-0833, 2021). A site's number counts its element's sites in the structure's order.", "Spin–orbit coupling is left out, which can move the gradients at and beside Au. In our tests it moved some heavy elements' by next to nothing, and Bi's in Bi₂Se₃ by over half."], "caution": "Some of these results are doubtful; see the notes after them.", "values": {"sites": {"Sr": {"Vzz_1e21_V_per_m2": 1.38, "asymmetry": 0.69, "isotope": "87Sr", "quadrupole_coupling_size_MHz": 10.2, "highest_NQR_line_MHz": 1.63}, "Au1": {"Vzz_1e21_V_per_m2": 7.78, "asymmetry": 0.0, "Vzz_axis": "along c", "isotope": "197Au", "quadrupole_coupling_size_MHz": 103, "highest_NQR_line_MHz": 51.5}, "Au2": {"Vzz_1e21_V_per_m2": 8.57, "asymmetry": 0.0, "Vzz_axis": "along c", "isotope": "197Au", "quadrupole_coupling_size_MHz": 113, "highest_NQR_line_MHz": 56.7}, "Au3": {"Vzz_1e21_V_per_m2": 4.4, "asymmetry": 0.72, "Vzz_axis": "at right angles to c", "isotope": "197Au", "quadrupole_coupling_size_MHz": 58.2, "highest_NQR_line_MHz": 31.5}, "Ga1": {"Vzz_1e21_V_per_m2": -5.82, "asymmetry": 0.0, "isotope": "69Ga", "quadrupole_coupling_size_MHz": 24.1, "highest_NQR_line_MHz": 12.0}, "Ga2": {"Vzz_1e21_V_per_m2": -1.02, "asymmetry": 0.23, "isotope": "69Ga", "quadrupole_coupling_size_MHz": 4.24, "highest_NQR_line_MHz": 2.14}, "Ge": {"Vzz_1e21_V_per_m2": -6.63, "asymmetry": 0.0, "isotope": "73Ge", "quadrupole_coupling_size_MHz": 31.4, "highest_NQR_line_MHz": 5.24}}}, "structure": {"cell": {"a": 4.531, "c": 10.443}, "sites": [["Sr", "2g", 0, 0.5, 0.2519], ["Au", "1a", 0, 0, 0], ["Au", "1b", 0.5, 0.5, 0], ["Au", "2g", 0, 0.5, 0.63], ["Ga", "1c", 0.5, 0.5, 0.5], ["Ga", "2g", 0, 0.5, 0.8761], ["Ge", "1d", 0, 0, 0.5]], "relaxed_in": "r²SCAN", "starting_structure": "a calculated one from the Alexandria database"}, "ground_state": {"method": "r²SCAN", "program": "dft", "energy_above_hull_meV_per_atom": 9, "magnetic_order": "none"}, "notes_on_the_results": {"notes": ["At Au2, a coarser mesh of k-points changes the gradient by 6%.", "At Au3, a coarser mesh of k-points changes the gradient by 8%.", "By Löwdin's projections in the DFT code, Au1's d orbitals hold 9.60 electrons, and dxy + dx²−y² − (dxz + dyz)/2 − dz² is −0.01, with z along the axis of Vzz; Au2's d orbitals hold 9.61 electrons, and dxy + dx²−y² − (dxz + dyz)/2 − dz² is −0.01, with z along the axis of Vzz; Au3's d orbitals hold 9.55 electrons, and dxy + dx²−y² − (dxz + dyz)/2 − dz² is +0.01, with z along the axis of Vzz. These counts move charge from anions to cations, so they compare only between sites with like neighbours, and to about 0.03 electron. A positive imbalance makes Vzz more positive, but uneven p orbitals, which aren't counted, often outweigh it.", "The gradient at Au1, Au2 and Au3 is less sure than the known error says. Those of linear gold(I) were 11 to 38% too small, and those of square-planar gold(III) up to 1.9 mm/s off, most of all where the measured one is near zero.", "At Sr, Ga1, Ga2 and Ge, a coarser mesh of k-points may change the gradient by up to a quarter, or by 0.04 × 10²¹ V/m² where it is small."]}, "run_times": {"this_property": ["r²SCAN single point with electric field gradients (10 atoms, 1,960 k-points): 2.7 min on 4 vCPUs (Intel Xeon).", "r²SCAN single point with electric field gradients on a coarser k-mesh as a check (10 atoms, 864 k-points): 35 s on 4 vCPUs (Intel Xeon).", "r²SCAN single point (10 atoms, 432 k-points): 52 s on 4 vCPUs (AMD EPYC).", "Together these used 17 vCPU-minutes."]}}